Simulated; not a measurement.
{"formula": "Cs2NaSbBr6", "space_group": "Fm-3m", "property": "spin–orbit splittings at the band edges", "method": {"name": "r²SCAN with spin–orbit coupling", "program": "dft", "known_error": "In our tests on 11 semiconductors with no atom heavier than tellurium, r²SCAN's split-off energies were typically 5% under the measured ones (in Carrier and Wei, arXiv:cond-mat/0403409), while its gaps are usually too narrow, and its spin splittings have had only one test against measurement (Sakano et al., arXiv:1205.3005)."}, "notes": ["The bands, and so the gap, were made self-consistent with spin–orbit coupling, with no atom moved.", "The crystal has an inversion, which with time reversal keeps every level twofold, so no band's spins are split.", "The remaining notes are on the crystal's structure and ground state.", "The gap of a halide in r²SCAN+rVV10 is typically 25 to 35% too narrow, by our tests."], "values": {"r²SCAN_gap_without_the_coupling_eV": 2.77, "r²SCAN_gap_with_the_coupling_eV": 2.69, "valence_top_at": "W", "conduction_bottom_at": "L", "valence_spin_splitting_meV": 0, "valence_spin_splitting_coefficient_α_eV_Å": 0, "conduction_spin_splitting_meV": 0, "conduction_spin_splitting_coefficient_α_eV_Å": 0}, "structure": {"cell": {"a": 11.242}, "sites": [["Cs", "8c", 0.25, 0.25, 0.25], ["Na", "4a", 0, 0, 0], ["Sb", "4b", 0.5, 0.5, 0.5], ["Br", "24e", 0.2526, 0, 0]], "relaxed_in": "r²SCAN+rVV10", "starting_structure": "a calculated one from the Materials Project"}, "ground_state": {"method": "r²SCAN+rVV10", "program": "dft", "energy_above_hull_meV_per_atom": 15, "magnetic_order": "none"}, "notes_on_the_results": {"notes": ["Without the coupling, neither edge is a threefold level that lies clear of the other bands, so no split-off energy is given."]}, "run_times": {"this_property": ["r²SCAN single point, 2 runs (10 atoms): 5 s (3×3×3 k-mesh) and 13 s (5×5×5 k-mesh) on 4 vCPUs (Intel Xeon).", "r²SCAN single point with band energies, 2 runs (10 atoms, 3×3×3 k-mesh): 6 s (bands at 13 k-points) and 8 s (bands at 22 k-points) on 4 vCPUs (Intel Xeon).", "r²SCAN+SOC single point with band energies (10 atoms, 3×3×3 k-mesh, with a search for the band edges over many further k-points): 12 s on 16 vCPUs (Intel Xeon).", "Together these used 5.3 vCPU-minutes."]}}